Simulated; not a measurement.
{"formula": "LuNpPO", "space_group": "Pmc2_1", "property": "electric field gradients and quadrupole couplings", "method": {"name": "r²SCAN", "program": "dft", "known_error": "In our tests on 74 crystals, none a known magnet or with a U, 83 quadrupole couplings lay typically 10% from the measured ones, but small ones can be far off, and in four salts with nearly degenerate d orbitals Fe's Mössbauer splittings were mostly 1.6 to 3 times too large."}, "notes": ["The gradients are for atoms at rest. Vzz is the tensor's principal value of largest size. A coupling is the size of eQVzz/h, for the isotope's tabulated quadrupole moment Q (Stone, IAEA, INDC(NDS)-0833, 2021).", "Spin–orbit coupling is left out, which can move the gradients at and beside Lu and Np. In our tests it moved some heavy elements' by next to nothing, and Bi's in Bi₂Se₃ by over half.", "The gradients are those of the magnetic state, whose order, uneven filling of the orbitals or slight distortion can give a site a gradient or an asymmetry that the structure's symmetry forbids. Where it makes a site's atoms differ, the largest is given. An NQR line leaves out the hyperfine field of that order, which would split it.", "The remaining notes are on the crystal's structure and ground state.", "A partly filled 5f shell has several states in r²SCAN, and a calculation can end in one that is up to 0.1 eV per atom above the lowest, with another gap and another ranking of the magnetic orders. In our tests, r²SCAN's volumes for metals with moments on uranium, plutonium or americium ran from 6% too small to 15% too large.", "The ground state's moments on neptunium are the spins alone, without the orbital moments that spin–orbit coupling brings. The real moments on neptunium, and their order, may be quite different, and in many such metals they vanish.", "DFT can miss strong correlation in the 5f bands of neptunium, so the real states at the Fermi level may be quite different.", "r²SCAN can give a metal moments that are too large, or that the real one lacks, and can choose the wrong order."], "caution": "Some of these results are doubtful; see the notes after them.", "structure": {"cell": {"a": 4.155, "b": 7.466, "c": 5.833}, "sites": [["Lu", "2a", 0, 0.1195, 0], ["Np", "2b", 0.5, 0.2934, 0.4423], ["P", "2b", 0.5, 0.3337, 0.9372], ["O", "2a", 0, 0.1573, 0.3694]], "relaxed_in": "r²SCAN", "starting_structure": "a calculated one from the Open Quantum Materials Database"}, "values": {"sites": {"Lu": {"Vzz_1e21_V_per_m2": 14.5, "asymmetry": 0.96, "isotope": "175Lu", "quadrupole_coupling_size_MHz": 1228, "highest_NQR_line_MHz": 237}, "Np": {"Vzz_1e21_V_per_m2": null}, "P": {"Vzz_1e21_V_per_m2": 0.84, "asymmetry": 0.17}, "O": {"Vzz_1e21_V_per_m2": 1.06, "asymmetry": 0.45, "Vzz_axis": "at 19° to its shortest bond (to Lu)", "isotope": "17O", "quadrupole_coupling_size_MHz": 0.653, "highest_NQR_line_MHz": 0.189}}}, "ground_state": {"method": "r²SCAN", "program": "dft", "energy_above_hull_meV_per_atom": 318, "magnetic_order": "antiferromagnetic"}, "notes_on_the_results": {"notes": ["In 10²¹ V/m², Vzz comes out as −12.9 (asymmetry 0.59) at Np. That isn't given as a value, since the f shell may be partly filled, and this calculation can't be relied on for which of its orbitals are filled.", "By Löwdin's projections, O's p orbital along the axis of Vzz holds 1.63 electrons, and the two across it 1.63 each on average. These counts move charge from anions to cations, so they compare only between sites with like neighbours, and to about 0.03 electron. In our tests an imbalance of under 0.2 electron followed the gradient poorly.", "At Lu and P, a coarser mesh of k-points may change the gradient by up to a quarter, or by 0.04 × 10²¹ V/m² where it is small.", "Where the asymmetry is near 1, Vzz's sign and axis say little.", "The remaining notes are on the crystal's structure and ground state.", "Spin–orbit coupling takes the ground state's density of states at the Fermi level from 0.26 to 0.19 per eV per atom."]}, "run_times": {"this_property": ["r²SCAN single point with electric field gradients, 2 runs (16 atoms, spin-polarised): 4.0 min (240 k-points) and 5.1 min (576 k-points) on 16 vCPUs (Intel Xeon).", "r²SCAN single point (16 atoms, 336 k-points, spin-polarised): 5.0 min on 16 vCPUs (Intel Xeon).", "Together these used 3.8 vCPU-hours."]}}